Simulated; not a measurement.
{"series": "Core levels after a step on amorphous SiO₂ with 4.1 OH per nm²: first MOCl₃ binds at O–H and loses Cl as HCl; and in this step the grafted group loses Cl as HCl to another O–H", "what_changes": "the central atom M", "about": "These values are gathered from the members' own records, and the series may have further members that aren't given here. A pair of members is compared in the methods that have both. The methods disagree on it if two put it in opposite orders, each by more than any stated margin, and it's otherwise too close to tell if one is within that margin. Signs are counted likewise. A percentage is null where the mean size is within the margin. Agreement between methods doesn't show that they're right.", "quantities": [{"quantity": "Cl 2p3/2 binding energy from the clean face's vacuum level, in eV", "methods_and_checks": ["Plane-wave PAW DFT in VASP 6.6.1, as the difference of total energies with and without a core hole, corrected on a surface for the hole's periodic images. Each functional takes the same structure, which r²SCAN+rVV10 in our DFT code relaxed, mostly from a learned potential's proposal. Each element's binding energies are tied to one measured line, so the functionals' agreement on their size shows little, and it's their changes between members that test them. The runs have a frozen core, and on our test molecules r²SCAN's 2p shifts of Al, Si, P and S were on average 6 to 7% larger than all-electron PySCF's, by up to 0.6 eV, and some metals' were off by as large a share or more. A small shift whose initial- and final-state parts nearly cancel can be off by a larger one. A member with unlike atoms of an element gives the sort that its note names. Unless the quantity names an element, that atom can be of another element from one member to the next, as the one that binds comes first. Outside metals each face has its own zero, its vacuum level, so a change of binding energy between faces includes that of their potentials, and spectra wouldn't show it as it stands. Members can differ in their site and coverage, and their own records have the known errors."], "members": [{"member": "P", "note": "2p3/2 of Cl in ClOP, bonded to P; its sort is unchecked against measurements", "r²SCAN": 206.63, "HSE06": 206.67, "PBEsol": 206.54}, {"member": "V", "note": "2p3/2 of Cl in ClOV, bonded to V; its sort is unchecked against measurements", "r²SCAN": 205.53, "HSE06": 205.61, "PBEsol": 205.48}], "agreement": {"margin": 0.1, "all methods": {"on_each_member's_sign": {"agree": 2, "disagree": 0}, "on_each_pair's_order": {"agree": 1, "disagree": 0}}, "HSE06 against r²SCAN": {"on_each_member's_sign": {"agree": 2, "disagree": 0}, "on_each_pair's_order": {"agree": 1, "disagree": 0}, "mean_difference": 0.06, "mean_absolute_difference_as_percent_of_the_mean_size": 0.0, "mean_absolute_difference_in_changes_between_members_as_percent_of_their_mean_size": 3.6}, "PBEsol against r²SCAN": {"on_each_member's_sign": {"agree": 2, "disagree": 0}, "on_each_pair's_order": {"agree": 1, "disagree": 0}, "mean_difference": -0.07, "mean_absolute_difference_as_percent_of_the_mean_size": 0.0, "mean_absolute_difference_in_changes_between_members_as_percent_of_their_mean_size": 3.6}}}, {"quantity": "O 1s binding energy from the clean face's vacuum level, in eV", "methods_and_checks": ["Plane-wave PAW DFT in VASP 6.6.1, as the difference of total energies with and without a core hole, corrected on a surface for the hole's periodic images. Each functional takes the same structure, which r²SCAN+rVV10 in our DFT code relaxed, mostly from a learned potential's proposal. Each element's binding energies are tied to one measured line, so the functionals' agreement on their size shows little, and it's their changes between members that test them. The runs have a frozen core, and on our test molecules r²SCAN's 2p shifts of Al, Si, P and S were on average 6 to 7% larger than all-electron PySCF's, by up to 0.6 eV, and some metals' were off by as large a share or more. A small shift whose initial- and final-state parts nearly cancel can be off by a larger one. A member with unlike atoms of an element gives the sort that its note names. Unless the quantity names an element, that atom can be of another element from one member to the next, as the one that binds comes first. Outside metals each face has its own zero, its vacuum level, so a change of binding energy between faces includes that of their potentials, and spectra wouldn't show it as it stands. Members can differ in their site and coverage, and their own records have the known errors."], "members": [{"member": "P", "note": "1s of O in ClOP, bonded to P; its sort is unchecked against measurements", "r²SCAN": 537.71, "HSE06": 537.69, "PBEsol": 537.77}, {"member": "V", "note": "1s of O in ClOV, bonded to V; its sort is unchecked against measurements", "r²SCAN": 537.56, "HSE06": 537.72, "PBEsol": 537.58}], "agreement": {"margin": 0.1, "all methods": {"on_each_member's_sign": {"agree": 2, "disagree": 0}, "on_each_pair's_order": {"agree": 0, "disagree": 0, "too_close_to_tell": 1}}, "HSE06 against r²SCAN": {"on_each_member's_sign": {"agree": 2, "disagree": 0}, "on_each_pair's_order": {"agree": 0, "disagree": 0, "too_close_to_tell": 1}, "mean_difference": 0.07, "mean_absolute_difference_as_percent_of_the_mean_size": 0.0, "mean_absolute_difference_in_changes_between_members_as_percent_of_their_mean_size": 120.0}, "PBEsol against r²SCAN": {"on_each_member's_sign": {"agree": 2, "disagree": 0}, "on_each_pair's_order": {"agree": 1, "disagree": 0}, "mean_difference": 0.04, "mean_absolute_difference_as_percent_of_the_mean_size": 0.0, "mean_absolute_difference_in_changes_between_members_as_percent_of_their_mean_size": 26.7}}}, {"quantity": "shift from the substrate's own line, of a surface atom that the species has changed, in eV", "methods_and_checks": ["Plane-wave PAW DFT in VASP 6.6.1, as the difference of total energies with and without a core hole, corrected on a surface for the hole's periodic images. Each functional takes the same structure, which r²SCAN+rVV10 in our DFT code relaxed, mostly from a learned potential's proposal. Each element's binding energies are tied to one measured line, so the functionals' agreement on their size shows little, and it's their changes between members that test them. The runs have a frozen core, and on our test molecules r²SCAN's 2p shifts of Al, Si, P and S were on average 6 to 7% larger than all-electron PySCF's, by up to 0.6 eV, and some metals' were off by as large a share or more. A small shift whose initial- and final-state parts nearly cancel can be off by a larger one. A member with unlike atoms of an element gives the sort that its note names. Unless the quantity names an element, that atom can be of another element from one member to the next, as the one that binds comes first. Outside metals each face has its own zero, its vacuum level, so a change of binding energy between faces includes that of their potentials, and spectra wouldn't show it as it stands. Members can differ in their site and coverage, and their own records have the known errors."], "members": [{"member": "P", "note": "1s of surface O bonded to Si, and to P of the species; its sort is unchecked against measurements", "r²SCAN": 1.13, "HSE06": 1.16, "PBEsol": 1.11}, {"member": "V", "note": "1s of surface O bonded to Si, and to V of the species; its sort is unchecked against measurements", "r²SCAN": -0.12, "HSE06": -0.06, "PBEsol": -0.06}], "agreement": {"margin": 0.1, "all methods": {"on_each_member's_sign": {"agree": 1, "disagree": 0, "too_close_to_tell": 1}, "on_each_pair's_order": {"agree": 1, "disagree": 0}}, "HSE06 against r²SCAN": {"on_each_member's_sign": {"agree": 1, "disagree": 0, "too_close_to_tell": 1}, "on_each_pair's_order": {"agree": 1, "disagree": 0}, "mean_difference": 0.045, "mean_absolute_difference_as_percent_of_the_mean_size": 7.2, "mean_absolute_difference_in_changes_between_members_as_percent_of_their_mean_size": 2.4}, "PBEsol against r²SCAN": {"on_each_member's_sign": {"agree": 1, "disagree": 0, "too_close_to_tell": 1}, "on_each_pair's_order": {"agree": 1, "disagree": 0}, "mean_difference": 0.02, "mean_absolute_difference_as_percent_of_the_mean_size": 6.4, "mean_absolute_difference_in_changes_between_members_as_percent_of_their_mean_size": 6.4}}}]}